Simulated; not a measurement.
{"formula": "Y3SnN", "space_group": "Pm-3m", "property": "Bader charges", "method": {"name": "r²SCAN, with Bader's analysis of the density", "program": "our DFT code", "known_error": "In our tests on over 100 crystals, our DFT code's and VASP's mean charges of an element differed by 0.01 e in the median, and by about 0.3 e at most, in perchlorates, where our DFT code's match a calculation with all the electrons."}, "notes": ["A Bader charge is not an oxidation state: in a salt it's usually smaller, and in an alloy it also counts how the atoms share the space.", "Our own script averages the atoms' charges, and gives any maximum of the density on a bond between two like atoms of a non-metal or metalloid to those atoms.", "Electrons between the atoms, as in an electride, count as an atom's unless the density has a maximum there.", "The values leave out spin–orbit coupling."], "values": {"mean_charges_e": {"Y": 1.49, "Sn": -2.37, "N": -2.1}, "mean_basin_volumes_Å3": {"Y": 17.0, "Sn": 43.4, "N": 15.7}}, "structure": {"cell": {"a": 4.791}, "sites": [["Y", "3c", 0, 0.5, 0.5], ["Sn", "1a", 0, 0, 0], ["N", "1b", 0.5, 0.5, 0.5]], "relaxed_in": "r²SCAN", "starting_structure": "a calculated one from the Alexandria database"}, "ground_state": {"method": "r²SCAN", "program": "our DFT code", "energy_above_hull_meV_per_atom": 44, "magnetic_order": "none"}, "run_times": {"this_property": ["Our DFT code, r²SCAN single point with Bader charges (5 atoms, 864 k-points): 5 s on 4 vCPUs (AMD EPYC)."]}}